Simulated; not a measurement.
{"series": "AlClI* → AlCl* + I*, on the clean faces of conductors", "what_changes": "the face", "about": "These values are gathered from the members' own records, and the series may have further members that aren't given here. A pair of members is compared in the methods that have both. The methods disagree on it if two put it in opposite orders, each by more than any stated margin, and it's otherwise too close to tell if one is within that margin. Signs are counted likewise. A percentage is null where the mean size is within the margin. Agreement between methods doesn't show that they're right.", "quantities": [{"quantity": "the reaction's energy, in eV", "methods_and_checks": ["Plane-wave PAW DFT. rev-vdW-DF2 made the structures and vibrations, from starts that learned potentials proposed, and r²SCAN+rVV10, optB88-vdW and RPBE are single points on those structures. optB88-vdW is close kin to rev-vdW-DF2, so their agreement shows little, and RPBE has no dispersion, so it binds large fragments too weakly. A star marks what is adsorbed. Each fragment is alone in its cell on a clean face, where a film that grows is crowded and rough. Energies are electronic, with no zero-point energy unless they say so. Against 9 binding energies of H, O and small molecules on Ru, Rh and Ir, derived from measurements, the mean absolute error was 0.33 eV (29% of the mean size) in rev-vdW-DF2, 0.49 (43%) in r²SCAN+rVV10, 0.33 (29%) in optB88-vdW and 0.29 (25%) in RPBE. In rev-vdW-DF2, all of them were too strong. RPBE's error is mostly that of NH₃ and two alkanes, which it binds too weakly or not at all. In rev-vdW-DF2, 7 differences between them of over 0.2 eV (0.61 on average) were 25% off, and 100% had the right sign. So rev-vdW-DF2 missed our pass mark (0.2 eV and 25%, with differences under 50% off and 85% right in sign). Trends between faces are barely tested. No measured case had a halogen, a precursor or a large ligand, or was on Mo or a compound. In all 26 whole reactions that were checked against tabulated enthalpies (of metal halides, carbonyls and RuO₄), all four methods put the way from the gaseous precursor to the film too far uphill, by a mean 1.6 to 1.9 eV a molecule (47% to 57% of the mean size). Their spread doesn't show this error, and how it's shared among the steps is unknown."], "members": [{"member": "Al₃Sc(111)", "rev-vdW-DF2": -0.23, "r²SCAN+rVV10": -0.32, "optB88-vdW": -0.2, "RPBE": -0.26}, {"member": "Al₃Ta(110)", "rev-vdW-DF2": 0.42, "r²SCAN+rVV10": 0.51, "optB88-vdW": 0.39, "RPBE": 0.34}, {"member": "Al₃Ti(110)", "rev-vdW-DF2": 0.25, "r²SCAN+rVV10": 0.24, "optB88-vdW": 0.24, "RPBE": 0.16}, {"member": "CoAl(110)", "note": "AlClI* is 0.52 eV higher in rev-vdW-DF2 in the lowest pose found with no bond past the usual limit.", "rev-vdW-DF2": -0.16, "r²SCAN+rVV10": -0.17, "optB88-vdW": -0.16, "RPBE": -0.2}, {"member": "D0₂₃-ZrAl₃(110)", "rev-vdW-DF2": 0.04, "r²SCAN+rVV10": -0.04, "optB88-vdW": 0.05, "RPBE": -0.06}, {"member": "IrAl(110)", "rev-vdW-DF2": -0.5, "r²SCAN+rVV10": -0.6, "optB88-vdW": -0.43, "RPBE": -0.47}, {"member": "NiAl(100)", "rev-vdW-DF2": -0.65, "r²SCAN+rVV10": -0.75, "optB88-vdW": -0.64, "RPBE": -0.75}, {"member": "NiAl(110)", "rev-vdW-DF2": -0.14, "r²SCAN+rVV10": -0.27, "optB88-vdW": -0.06, "RPBE": -0.06}, {"member": "Ni₂Al₃(10-11)", "rev-vdW-DF2": -0.55, "r²SCAN+rVV10": -0.67, "optB88-vdW": -0.51, "RPBE": -0.69}, {"member": "RhAl(110)", "note": "AlClI* has a pose 0.38 eV lower in rev-vdW-DF2 that counts as broken, though its Al–I distance is only 3.52 Å, so its energy depends on where a bond is taken to end.", "rev-vdW-DF2": -0.64, "r²SCAN+rVV10": -0.71, "optB88-vdW": -0.58, "RPBE": -0.58}, {"member": "γ-TiAl(110)", "rev-vdW-DF2": 0.16, "r²SCAN+rVV10": 0.18, "optB88-vdW": 0.15, "RPBE": 0.12}, {"member": "η₂-CuAl(001)", "rev-vdW-DF2": -0.08, "r²SCAN+rVV10": 0.11, "optB88-vdW": -0.14, "RPBE": -0.06}, {"member": "θ-CuAl₂(001)", "rev-vdW-DF2": 0.16, "r²SCAN+rVV10": 0.13, "optB88-vdW": 0.29, "RPBE": 0.3}, {"member": "θ-CuAl₂(101)", "rev-vdW-DF2": -0.21, "r²SCAN+rVV10": -0.3, "optB88-vdW": -0.12, "RPBE": -0.28}], "agreement": {"margin": 0.05, "all methods but RPBE": {"on_each_member's_sign": {"agree": 12, "disagree": 1, "too_close_to_tell": 1}, "on_each_pair's_order": {"agree": 75, "disagree": 3, "too_close_to_tell": 13}}, "all methods": {"on_each_member's_sign": {"agree": 12, "disagree": 1, "too_close_to_tell": 1}, "on_each_pair's_order": {"agree": 72, "disagree": 5, "too_close_to_tell": 14}}, "r²SCAN+rVV10 against rev-vdW-DF2": {"on_each_member's_sign": {"agree": 12, "disagree": 1, "too_close_to_tell": 1}, "on_each_pair's_order": {"agree": 80, "disagree": 1, "too_close_to_tell": 10}, "mean_difference": -0.0379, "mean_absolute_difference_as_percent_of_the_mean_size": 27.0, "mean_absolute_difference_in_changes_between_members_as_percent_of_their_mean_size": 24.0}, "optB88-vdW against rev-vdW-DF2": {"on_each_member's_sign": {"agree": 13, "disagree": 0, "too_close_to_tell": 1}, "on_each_pair's_order": {"agree": 80, "disagree": 1, "too_close_to_tell": 10}, "mean_difference": 0.0293, "mean_absolute_difference_as_percent_of_the_mean_size": 15.0, "mean_absolute_difference_in_changes_between_members_as_percent_of_their_mean_size": 15.3}, "RPBE against rev-vdW-DF2": {"on_each_member's_sign": {"agree": 13, "disagree": 0, "too_close_to_tell": 1}, "on_each_pair's_order": {"agree": 78, "disagree": 2, "too_close_to_tell": 11}, "mean_difference": -0.0257, "mean_absolute_difference_as_percent_of_the_mean_size": 24.3, "mean_absolute_difference_in_changes_between_members_as_percent_of_their_mean_size": 23.4}}}, {"quantity": "the barrier, as the rise from the reactants to the highest of them, the top and the products, in eV", "methods_and_checks": ["Plane-wave PAW DFT. rev-vdW-DF2 made the structures and vibrations, from starts that learned potentials proposed, and r²SCAN+rVV10, optB88-vdW and RPBE are single points on those structures. optB88-vdW is close kin to rev-vdW-DF2, so their agreement shows little, and RPBE has no dispersion, so it binds large fragments too weakly. A star marks what is adsorbed. Each fragment is alone in its cell on a clean face, where a film that grows is crowded and rough. Energies are electronic, with no zero-point energy unless they say so. Against 15 barriers of small molecules on Ru, Rh, Ir and NiAl, derived from measurements (three are those of functionals that match molecular beams, one of them RPBE), the mean absolute error was 0.41 eV (46% of the mean size) in rev-vdW-DF2, 0.50 (55%) in r²SCAN+rVV10, 0.35 (39%) in optB88-vdW and 0.16 (18%) in RPBE. On average rev-vdW-DF2 put the 7 from the gas 0.56 eV (77%) too low, the 5 splittings on the surface 0.29 eV (31%) too low and the 3 recombinations 0.28 eV (22%) too high. In rev-vdW-DF2, 29 differences between them of over 0.2 eV (0.87 on average) were 58% off, and 86% had the right sign. So rev-vdW-DF2 missed our pass mark (0.2 eV and 25%, with differences under 50% off and 85% right in sign). RPBE met it. Trends between faces are barely tested. No measured case had a halogen, a precursor or a large ligand, or was on Mo or a silicide. In all 26 whole reactions that were checked against tabulated enthalpies (of metal halides, carbonyls and RuO₄), all four methods put the way from the gaseous precursor to the film too far uphill, by a mean 1.6 to 1.9 eV a molecule (47% to 57% of the mean size). Their spread doesn't show this error, and how it's shared among the steps is unknown."], "members": [{"member": "Al₃Sc(111)", "rev-vdW-DF2": 0.03, "r²SCAN+rVV10": 0.03, "optB88-vdW": 0.05, "RPBE": 0.05}, {"member": "Al₃Ta(110)", "rev-vdW-DF2": 0.57, "r²SCAN+rVV10": 0.64, "optB88-vdW": 0.53, "RPBE": 0.47}, {"member": "Al₃Ti(110)", "rev-vdW-DF2": 0.25, "r²SCAN+rVV10": 0.24, "optB88-vdW": 0.24, "RPBE": 0.18}, {"member": "CoAl(110)", "note": "The Al–I distance is already 3.39 Å in the minimum before this saddle, as such a bond is stretched in the reactant too. AlClI* is 0.52 eV higher in rev-vdW-DF2 in the lowest pose found with no bond past the usual limit.", "rev-vdW-DF2": 0.2, "r²SCAN+rVV10": 0.22, "optB88-vdW": 0.18, "RPBE": 0.17}, {"member": "D0₂₃-ZrAl₃(110)", "rev-vdW-DF2": 0.12, "r²SCAN+rVV10": 0.12, "optB88-vdW": 0.13, "RPBE": 0.1}, {"member": "IrAl(110)", "rev-vdW-DF2": 0.15, "r²SCAN+rVV10": 0.1, "optB88-vdW": 0.18, "RPBE": 0.18}, {"member": "NiAl(100)", "note": "The saddle's mode hardly changes the reacting Al–I distance, so it's mainly another motion, such as a turn, a slide or an approach to the slab.", "rev-vdW-DF2": 0.02, "r²SCAN+rVV10": 0.02, "optB88-vdW": 0.02, "RPBE": 0.02}, {"member": "NiAl(110)", "note": "The Al–I distance is already 3.43 Å in the minimum before this saddle, which is past what counts as a bond.", "rev-vdW-DF2": 0.28, "r²SCAN+rVV10": 0.19, "optB88-vdW": 0.35, "RPBE": 0.38}, {"member": "Ni₂Al₃(10-11)", "rev-vdW-DF2": 0.13, "r²SCAN+rVV10": 0.02, "optB88-vdW": 0.17, "RPBE": 0.16}, {"member": "RhAl(110)", "note": "AlClI* has a pose 0.38 eV lower in rev-vdW-DF2 that counts as broken, though its Al–I distance is only 3.52 Å, so its energy depends on where a bond is taken to end.", "rev-vdW-DF2": 0.02, "r²SCAN+rVV10": 0.0, "optB88-vdW": 0.03, "RPBE": 0.02}, {"member": "γ-TiAl(110)", "rev-vdW-DF2": 0.21, "r²SCAN+rVV10": 0.23, "optB88-vdW": 0.21, "RPBE": 0.22}, {"member": "η₂-CuAl(001)", "rev-vdW-DF2": 0.25, "r²SCAN+rVV10": 0.42, "optB88-vdW": 0.24, "RPBE": 0.29}, {"member": "θ-CuAl₂(001)", "note": "On a rigid slab the saddle has no imaginary mode, so its lowest one is left out of the rates.", "rev-vdW-DF2": 0.32, "r²SCAN+rVV10": 0.49, "optB88-vdW": 0.32, "RPBE": 0.3}, {"member": "θ-CuAl₂(101)", "rev-vdW-DF2": 0.27, "r²SCAN+rVV10": 0.2, "optB88-vdW": 0.29, "RPBE": 0.32}], "agreement": {"margin": 0.05, "all methods but RPBE": {"on_each_member's_sign": {"agree": 10, "disagree": 0, "too_close_to_tell": 4}, "on_each_pair's_order": {"agree": 60, "disagree": 1, "too_close_to_tell": 30}}, "all methods": {"on_each_member's_sign": {"agree": 10, "disagree": 0, "too_close_to_tell": 4}, "on_each_pair's_order": {"agree": 56, "disagree": 3, "too_close_to_tell": 32}}, "r²SCAN+rVV10 against rev-vdW-DF2": {"on_each_member's_sign": {"agree": 10, "disagree": 0, "too_close_to_tell": 4}, "on_each_pair's_order": {"agree": 64, "disagree": 0, "too_close_to_tell": 27}, "mean_difference": 0.00714, "mean_absolute_difference_as_percent_of_the_mean_size": 28.4, "mean_absolute_difference_in_changes_between_members_as_percent_of_their_mean_size": 57.8}, "optB88-vdW against rev-vdW-DF2": {"on_each_member's_sign": {"agree": 11, "disagree": 0, "too_close_to_tell": 3}, "on_each_pair's_order": {"agree": 67, "disagree": 0, "too_close_to_tell": 24}, "mean_difference": 0.00857, "mean_absolute_difference_as_percent_of_the_mean_size": 9.9, "mean_absolute_difference_in_changes_between_members_as_percent_of_their_mean_size": 19.1}, "RPBE against rev-vdW-DF2": {"on_each_member's_sign": {"agree": 11, "disagree": 0, "too_close_to_tell": 3}, "on_each_pair's_order": {"agree": 65, "disagree": 0, "too_close_to_tell": 26}, "mean_difference": 0.00286, "mean_absolute_difference_as_percent_of_the_mean_size": 18.4, "mean_absolute_difference_in_changes_between_members_as_percent_of_their_mean_size": 35.6}}}]}